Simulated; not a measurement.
{"material": "Bi(0001) on TiSi₂(001) (C49 structure)", "family": "metal films on silicides and a germanide", "design": {"metal": "Bi(0001)", "substrate": "C49-TiSi2(001)"}, "interface": "Bi(0001) on TiSi₂(001) (C49 structure)", "metal_structure": "α-arsenic", "model": "A clean film on a clean face, at 0 K. It is strained to a common cell with at least six of its atoms to a layer, and never to a smaller one or a multiple of that, even where the two lattices match, so it usually meets the face at many different sites. The work of adhesion is the work to part them, or twice the metal's surface energy if that is less. The contact angle follows from it by the Young–Dupré equation.", "method": "r²SCAN+rVV10 with PAW at 450 eV, in the DFT code. The learned potential PET-MAD searched for the face's reconstruction and the film's placing, and DFT relaxed the lowest that it found, with the ceramic's lower half held and the film's outer layers rigid. There is no dipole correction. Each material's crystal and surface energy, and an insulator's band edges, were calculated once beforehand, and aren't among this design's timed runs.", "check_against_measurements": {"summary": "No measurement of wetting was found for these crystals, so the values are unchecked. On insulating oxides and halides, the same method's changes were 0.73 J/m² off, against 0.84 for predicting none.", "properties": {}}, "warnings": ["There is no spin–orbit coupling, which weakens the bonds of metallic bismuth, and lowers the conduction edge of a compound of lead or bismuth."], "caution": "Some of these results are doubtful; see the notes after them.", "work_of_adhesion_J_per_m2": 0.62, "work_to_part_J_per_m2": 0.77, "work_to_part_before_sides_relax_J_per_m2": 1.11, "work_to_part_by_PET_MAD_J_per_m2": 0.54, "given_back_as_sides_relax_J_per_m2": {"film": 0.25, "ceramic": 0.08}, "contact_angle_degrees": 0, "metal_surface_energy_J_per_m2": 0.31, "ceramic_surface_energy_mean_of_both_faces_J_per_m2": 1.88, "first_layer_above_highest_ceramic_atom_angstrom": 2.36, "first_layer_to_nearest_ceramic_atom": {"Bi–Ti": {"least_angstrom": 2.91, "mean_angstrom": 3.37, "film_atoms": 8, "film_atoms_near_the_least": 4, "near_means_within_angstrom": 0.35}, "Bi–Si": {"least_angstrom": 2.78, "mean_angstrom": 2.96, "film_atoms": 8, "film_atoms_near_the_least": 6, "near_means_within_angstrom": 0.35}}, "in_the_top_angstrom_of_a_cell_of_the_bare_face": "2 Si and 1 Ti", "area_angstrom2": 142.3, "film_principal_strains": [0.062, -0.0537], "angle_as_laid_between_film_shortest_in_plane_bond_and_face_shortest_repeat_degrees": 10.3, "k_mesh": [3, 2, 1], "crystals": ["TiSi₂ is indexed in Cmcm, with a = 3.521 Å, b = 13.469 Å, c = 3.562 Å, as DFT relaxed it. It started from the Materials Project's entry mp-1077503, which PET-MAD relaxed first.", "Bi is indexed in R-3m, with a = 4.521 Å, c = 12.034 Å, as DFT relaxed it. It started from the Crystallography Open Database's entry 9009658, which PET-MAD relaxed first."], "structure_relaxed_by_PET_MAD": {"cell_angstrom": [[-7.852, -3.407, 0.0], [10.359, -13.628, 0.0], [0.0, 0.0, 32.341]], "elements": ["Ti", "Ti", "Ti", "Ti", "Ti", "Ti", "Si", "Si", "Si", "Si", "Si", "Si", "Si", "Si", "Si", "Si", "Si", "Si", "Ti", "Ti", "Ti", "Ti", "Ti", "Ti", "Si", "Si", "Si", "Si", "Si", "Si", "Si", "Si", "Si", "Si", "Si", "Si", "Ti", "Ti", "Ti", "Ti", "Ti", "Ti", "Si", "Si", "Si", "Si", "Si", "Si", "Si", "Si", "Si", "Si", "Si", "Si", "Ti", "Ti", "Ti", "Ti", "Ti", "Ti", "Si", "Si", "Si", "Si", "Si", "Si", "Si", "Si", "Si", "Si", "Si", "Si", "Ti", "Ti", "Ti", "Ti", "Ti", "Ti", "Si", "Si", "Si", "Si", "Si", "Si", "Si", "Si", "Si", "Si", "Si", "Si", "Ti", "Ti", "Ti", "Ti", "Ti", "Ti", "Si", "Si", "Si", "Si", "Si", "Si", "Si", "Si", "Si", "Si", "Si", "Si", "Bi", "Bi", "Bi", "Bi", "Bi", "Bi", "Bi", "Bi", "Bi", "Bi", "Bi", "Bi", "Bi", "Bi", "Bi", "Bi", "Bi", "Bi", "Bi", "Bi", "Bi", "Bi", "Bi", "Bi", "Bi", "Bi", "Bi", "Bi", "Bi", "Bi", "Bi", "Bi", "Bi", "Bi", "Bi", "Bi", "Bi", "Bi", "Bi", "Bi", "Bi", "Bi", "Bi", "Bi", "Bi", "Bi", "Bi", "Bi"], "positions_angstrom": [[2.079, -13.284, 5.693], [2.969, -9.877, 5.693], [3.86, -6.47, 5.693], [-3.101, -6.47, 5.693], [-2.21, -3.063, 5.693], [9.04, -13.284, 5.693], [5.335, -8.675, 5.5], [-1.626, -8.675, 5.5], [-0.735, -5.268, 5.5], [0.155, -1.861, 5.5], [3.553, -15.489, 5.5], [4.444, -12.082, 5.5], [0.585, -11.074, 5.622], [1.476, -7.667, 5.622], [2.367, -4.26, 5.622], [-4.594, -4.26, 5.622], [6.656, -14.481, 5.622], [7.546, -11.074, 5.622], [-1.366, -10.563, 7.372], [-0.475, -7.156, 7.372], [0.416, -3.749, 7.372], [-6.545, -3.749, 7.372], [4.704, -13.97, 7.372], [5.595, -10.563, 7.372], [3.095, -11.729, 7.392], [3.986, -8.322, 7.392], [-2.975, -8.322, 7.392], [-2.084, -4.915, 7.392], [-1.193, -1.508, 7.392], [2.205, -15.136, 7.392], [0.131, -12.774, 7.321], [1.022, -9.368, 7.321], [1.913, -5.961, 7.321], [-5.048, -5.961, 7.321], [-4.157, -2.554, 7.321], [7.092, -12.774, 7.321], [2.056, -13.277, 9.174], [2.947, -9.87, 9.174], [3.837, -6.463, 9.174], [-3.123, -6.463, 9.174], [-2.233, -3.056, 9.174], [9.017, -13.277, 9.174], [5.497, -8.717, 9.174], [-1.464, -8.717, 9.174], [-0.573, -5.31, 9.174], [0.318, -1.903, 9.174], [3.716, -15.531, 9.174], [4.607, -12.124, 9.174], [0.581, -11.071, 9.174], [1.472, -7.664, 9.174], [2.362, -4.257, 9.174], [-4.599, -4.257, 9.174], [6.651, -14.478, 9.174], [7.542, -11.071, 9.174], [-1.345, -10.586, 10.92], [-0.445, -7.146, 10.935], [0.448, -3.767, 10.939], [-6.501, -3.755, 10.919], [4.752, -13.961, 10.936], [5.624, -10.583, 10.942], [3.083, -11.73, 10.95], [3.953, -8.315, 10.94], [-3.036, -8.321, 10.927], [-2.082, -4.904, 10.957], [-1.204, -1.494, 10.952], [2.164, -15.126, 10.935], [0.135, -12.794, 10.928], [1.022, -9.364, 10.917], [1.924, -5.953, 10.949], [-5.039, -5.977, 10.929], [-4.125, -2.537, 10.926], [7.116, -12.772, 10.954], [2.055, -13.298, 12.699], [2.941, -9.868, 12.692], [3.834, -6.473, 12.724], [-3.115, -6.486, 12.667], [-2.18, -3.033, 12.727], [9.046, -13.265, 12.729], [5.456, -8.733, 12.737], [-1.51, -8.713, 12.682], [-0.627, -5.272, 12.831], [0.342, -1.913, 12.718], [3.71, -15.507, 12.69], [4.566, -12.112, 12.794], [0.555, -11.072, 12.684], [1.446, -7.681, 12.732], [2.352, -4.246, 12.815], [-4.583, -4.232, 12.678], [6.674, -14.482, 12.79], [7.526, -11.056, 12.817], [-1.361, -10.55, 14.386], [-0.484, -7.226, 14.426], [0.498, -3.698, 14.592], [-6.46, -3.73, 14.389], [4.75, -14.024, 14.448], [5.619, -10.558, 14.517], [2.96, -11.716, 14.555], [4.041, -8.336, 14.601], [-2.83, -8.361, 14.639], [-2.299, -4.933, 14.586], [-0.976, -1.448, 14.622], [2.407, -15.212, 14.633], [0.19, -12.676, 14.483], [1.009, -9.419, 14.424], [1.879, -6.048, 14.463], [-4.923, -5.877, 14.461], [-4.087, -2.621, 14.466], [7.128, -12.793, 14.511], [2.965, -4.453, 16.659], [-1.334, -5.916, 16.987], [1.423, -9.285, 17.231], [4.253, -12.489, 16.954], [7.928, -15.342, 17.007], [-2.35, -11.0, 17.163], [0.517, -14.381, 16.793], [4.236, -17.224, 17.3], [0.154, -3.413, 17.712], [-4.034, -5.569, 18.602], [-1.07, -8.695, 18.838], [1.757, -12.112, 18.635], [5.473, -14.882, 18.778], [2.922, -6.996, 18.628], [5.879, -10.36, 18.485], [1.566, -16.711, 18.727], [0.327, -1.454, 21.217], [-3.599, -3.157, 21.217], [-0.028, -6.138, 21.217], [3.543, -9.12, 21.217], [7.114, -12.101, 21.217], [-3.954, -7.842, 21.217], [-0.382, -10.823, 21.217], [3.189, -13.804, 21.217], [1.399, -4.009, 22.83], [-2.527, -5.713, 22.83], [1.044, -8.694, 22.83], [4.616, -11.675, 22.83], [8.187, -14.656, 22.83], [-2.881, -10.397, 22.83], [0.69, -13.378, 22.83], [4.261, -16.359, 22.83], [-1.1, -3.583, 25.228], [-5.026, -5.287, 25.228], [-1.455, -8.268, 25.228], [2.116, -11.249, 25.228], [5.688, -14.23, 25.228], [2.471, -6.564, 25.228], [6.042, -9.545, 25.228], [1.762, -15.933, 25.228], [0.327, -1.454, 26.841], [-3.599, -3.157, 26.841], [-0.028, -6.138, 26.841], [3.543, -9.12, 26.841], [7.114, -12.101, 26.841], [-3.954, -7.842, 26.841], [-0.382, -10.823, 26.841], [3.189, -13.804, 26.841]]}, "structure_relaxed_by_DFT": {"cell_angstrom": [[-7.852, -3.407, 0.0], [10.359, -13.628, 0.0], [0.0, 0.0, 32.341]], "elements": ["Ti", "Ti", "Ti", "Ti", "Ti", "Ti", "Si", "Si", "Si", "Si", "Si", "Si", "Si", "Si", "Si", "Si", "Si", "Si", "Ti", "Ti", "Ti", "Ti", "Ti", "Ti", "Si", "Si", "Si", "Si", "Si", "Si", "Si", "Si", "Si", "Si", "Si", "Si", "Ti", "Ti", "Ti", "Ti", "Ti", "Ti", "Si", "Si", "Si", "Si", "Si", "Si", "Si", "Si", "Si", "Si", "Si", "Si", "Ti", "Ti", "Ti", "Ti", "Ti", "Ti", "Si", "Si", "Si", "Si", "Si", "Si", "Si", "Si", "Si", "Si", "Si", "Si", "Ti", "Ti", "Ti", "Ti", "Ti", "Ti", "Si", "Si", "Si", "Si", "Si", "Si", "Si", "Si", "Si", "Si", "Si", "Si", "Ti", "Ti", "Ti", "Ti", "Ti", "Ti", "Si", "Si", "Si", "Si", "Si", "Si", "Si", "Si", "Si", "Si", "Si", "Si", "Bi", "Bi", "Bi", "Bi", "Bi", "Bi", "Bi", "Bi", "Bi", "Bi", "Bi", "Bi", "Bi", "Bi", "Bi", "Bi", "Bi", "Bi", "Bi", "Bi", "Bi", "Bi", "Bi", "Bi", "Bi", "Bi", "Bi", "Bi", "Bi", "Bi", "Bi", "Bi", "Bi", "Bi", "Bi", "Bi", "Bi", "Bi", "Bi", "Bi", "Bi", "Bi", "Bi", "Bi", "Bi", "Bi", "Bi", "Bi"], "positions_angstrom": [[2.079, -13.284, 5.693], [2.969, -9.877, 5.693], [3.86, -6.47, 5.693], [-3.101, -6.47, 5.693], [-2.21, -3.063, 5.693], [9.04, -13.284, 5.693], [5.335, -8.675, 5.5], [-1.626, -8.675, 5.5], [-0.735, -5.268, 5.5], [0.155, -1.861, 5.5], [3.553, -15.489, 5.5], [4.444, -12.082, 5.5], [0.585, -11.074, 5.622], [1.476, -7.667, 5.622], [2.367, -4.26, 5.622], [-4.594, -4.26, 5.622], [6.656, -14.481, 5.622], [7.546, -11.074, 5.622], [-1.366, -10.563, 7.372], [-0.475, -7.156, 7.372], [0.416, -3.749, 7.372], [-6.545, -3.749, 7.372], [4.704, -13.97, 7.372], [5.595, -10.563, 7.372], [3.095, -11.729, 7.392], [3.986, -8.322, 7.392], [-2.975, -8.322, 7.392], [-2.084, -4.915, 7.392], [-1.193, -1.508, 7.392], [2.205, -15.136, 7.392], [0.131, -12.774, 7.321], [1.022, -9.368, 7.321], [1.913, -5.961, 7.321], [-5.048, -5.961, 7.321], [-4.157, -2.554, 7.321], [7.092, -12.774, 7.321], [2.056, -13.277, 9.174], [2.947, -9.87, 9.174], [3.837, -6.463, 9.174], [-3.123, -6.463, 9.174], [-2.233, -3.056, 9.174], [9.017, -13.277, 9.174], [5.497, -8.717, 9.174], [-1.464, -8.717, 9.174], [-0.573, -5.31, 9.174], [0.318, -1.903, 9.174], [3.716, -15.531, 9.174], [4.607, -12.124, 9.174], [0.581, -11.071, 9.174], [1.472, -7.664, 9.174], [2.362, -4.257, 9.174], [-4.599, -4.257, 9.174], [6.651, -14.478, 9.174], [7.542, -11.071, 9.174], [-1.352, -10.576, 10.945], [-0.456, -7.149, 10.96], [0.442, -3.756, 10.96], [-6.507, -3.755, 10.943], [4.745, -13.96, 10.963], [5.618, -10.578, 10.968], [3.092, -11.731, 10.959], [3.964, -8.317, 10.948], [-3.016, -8.32, 10.949], [-2.075, -4.904, 10.969], [-1.184, -1.495, 10.97], [2.186, -15.128, 10.955], [0.141, -12.798, 10.952], [1.021, -9.364, 10.931], [1.928, -5.952, 10.97], [-5.03, -5.98, 10.95], [-4.122, -2.537, 10.943], [7.125, -12.771, 10.981], [2.072, -13.285, 12.745], [2.948, -9.866, 12.713], [3.847, -6.478, 12.759], [-3.1, -6.474, 12.723], [-2.175, -3.038, 12.748], [9.073, -13.267, 12.774], [5.435, -8.728, 12.756], [-1.509, -8.709, 12.714], [-0.628, -5.262, 12.846], [0.348, -1.919, 12.748], [3.728, -15.515, 12.709], [4.545, -12.101, 12.818], [0.561, -11.07, 12.708], [1.455, -7.687, 12.752], [2.362, -4.249, 12.859], [-4.577, -4.23, 12.709], [6.687, -14.485, 12.826], [7.539, -11.056, 12.856], [-1.383, -10.561, 14.422], [-0.484, -7.198, 14.443], [0.48, -3.707, 14.628], [-6.469, -3.727, 14.422], [4.744, -14.008, 14.47], [5.596, -10.553, 14.521], [2.944, -11.65, 14.571], [4.018, -8.35, 14.61], [-2.818, -8.371, 14.665], [-2.27, -4.845, 14.591], [-0.987, -1.471, 14.632], [2.41, -15.185, 14.627], [0.157, -12.661, 14.51], [1.0, -9.418, 14.455], [1.876, -6.064, 14.494], [-4.954, -5.854, 14.496], [-4.094, -2.622, 14.506], [7.13, -12.793, 14.55], [2.927, -4.452, 16.658], [-1.319, -5.916, 16.973], [1.39, -9.219, 17.263], [4.284, -12.462, 16.942], [7.982, -15.256, 17.058], [-2.32, -10.864, 17.217], [0.543, -14.308, 16.829], [4.304, -17.164, 17.301], [0.13, -3.416, 17.789], [-4.022, -5.594, 18.558], [-1.086, -8.633, 18.918], [1.785, -12.05, 18.634], [5.519, -14.851, 18.825], [2.92, -6.951, 18.654], [5.879, -10.296, 18.428], [1.654, -16.634, 18.737], [0.336, -1.488, 21.145], [-3.59, -3.191, 21.145], [-0.019, -6.172, 21.145], [3.552, -9.153, 21.145], [7.123, -12.134, 21.145], [-3.945, -7.876, 21.145], [-0.374, -10.857, 21.145], [3.197, -13.838, 21.145], [1.408, -4.043, 22.758], [-2.518, -5.746, 22.758], [1.053, -8.727, 22.758], [4.624, -11.708, 22.758], [8.195, -14.689, 22.758], [-2.873, -10.431, 22.758], [0.698, -13.412, 22.758], [4.27, -16.393, 22.758], [-1.091, -3.617, 25.156], [-5.017, -5.32, 25.156], [-1.446, -8.301, 25.156], [2.125, -11.282, 25.156], [5.696, -14.264, 25.156], [2.48, -6.598, 25.156], [6.051, -9.579, 25.156], [1.771, -15.967, 25.156], [0.336, -1.488, 26.769], [-3.59, -3.191, 26.769], [-0.019, -6.172, 26.769], [3.552, -9.153, 26.769], [7.123, -12.134, 26.769], [-3.945, -7.876, 26.769], [-0.374, -10.857, 26.769], [3.197, -13.838, 26.769]]}, "work_of_adhesion_is_capped": "The calculated work to part is larger than the metal's own work of cohesion, so the work of adhesion is the latter. The work to part is the interface's, and a margin of under about 0.1 J/m² doesn't settle which would break first.", "notes_on_the_results": {"warnings": ["The first layer's atoms have moved sideways against one another by 0.7 Å in rms, so that layer has turned or rearranged under the rest of the film, and the results are for that structure. In PET-MAD this placing takes 0.54 J/m² to part, against a median of 0.53 for all 16."]}, "run_times": ["search of a film's placings with PET-MAD (156 atoms): 100 s on 16 vCPUs (AMD EPYC).", "r²SCAN+rVV10 relaxation of a slab, 5 runs (48 to 156 atoms): 42 to 589 s each on 16 vCPUs (AMD EPYC)."]}